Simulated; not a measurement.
{"formula": "Co(HSeO3)2·2H2O", "space_group": "P2_1/c", "property": "refractive index and optical absorption", "method": {"name": "r²SCAN+U+rVV10 by independent particles, moved to HSE06's gap, without excitons, local fields, phonons or spin–orbit coupling", "program": "dft", "known_error": "We have no test on magnets, and in our tests on 54 other crystals with direct gaps over 1.2 eV, it missed the refractive index measured below the gap by 3% on average."}, "notes": ["In a magnet one shift for all transitions is crude, and those within an ion's own shell, which colour many such crystals, are missing. Local fields would lower the index and the absorption most for light polarised perpendicular to its layers. In our tests on four layered semiconductors, that index less the one within the layers was 0.2 to 0.6 too high, so a large birefringence may be half the real one, and a small one many times too small or of the wrong sign.", "The onsets share the error of HSE06's gap. In our tests on 44 magnetic insulators of 3d metals, HSE06 missed the measured gap, mostly an edge of absorption, by 0.7 eV on average, and was usually too wide.", "The remaining notes are on the crystal's structure and ground state.", "In our tests on oxides, the gap in r²SCAN with a U missed measured ones by 0.5 eV on average, and was about as often too wide as too narrow.", "r²SCAN+U+rVV10 can choose the wrong magnetic order, or give one to a crystal that really has none."], "caution": "The crystal's structure or ground state is in some doubt; see the notes after the results.", "structure": {"cell": {"a": 7.067, "b": 6.795, "c": 8.318, "beta": 120.32}, "sites": [["Co", "2a", 0, 0, 0], ["H", "4e", 0.1178, 0.2149, 0.3746], ["H", "4e", 0.2089, 0.161, 0.5853], ["H", "4e", 0.5051, 0.0287, 0.2371], ["Se", "4e", 0.333, 0.7355, 0.39], ["O", "4e", 0.0795, 0.6794, 0.3447], ["O", "4e", 0.2008, 0.2324, 0.0034], ["O", "4e", 0.2896, 0.5669, 0.7545], ["O", "4e", 0.3451, 0.5452, 0.2441]], "relaxed_in": "r²SCAN+U+rVV10 (U = 2.3 eV on Co)", "starting_structure": "a calculated one from the Materials Project"}, "values": {"refractive_index_at_long_wavelengths": 1.76, "electronic_permittivity": 3.1, "refractive_index_at_589_nm": 1.79, "refractive_index_at_589_nm_by_polarisation": {"at 46° from c": 1.71, "along b": 1.82, "at 16° from a": 1.83}, "birefringence_at_long_wavelengths": 0.11, "birefringence_at_589_nm": 0.119, "abbe_number": 39, "onset_of_direct_absorption_at_1_per_μm_eV": 5.25, "onset_above_band_gap_eV": 0.82, "onset_of_direct_absorption_at_10_per_μm_eV": 5.82, "direct_absorption_at_589_nm_per_μm": 0, "efficiency_of_an_ideal_solar_cell_0.5_μm_thick_by_direct_absorption_percent": 0.0}, "ground_state": {"method": "r²SCAN+U+rVV10", "program": "dft", "energy_above_hull_meV_per_atom": 0, "magnetic_order": "ferromagnetic", "kind_of_order_is_decided_in_this_method": false}, "notes_on_the_results": {"notes": ["Every transition is moved up by 0.94 eV, which makes the least direct gap 4.43 eV, as in HSE06. That is also its band gap.", "The transition across r²SCAN+U+rVV10's least direct gap, at Γ, is forbidden or nearly so: its Kane energy 2|p|²/m is under 0.01 eV. The first transition at that point whose mean Kane energy is 1 eV or more lies 1.79 eV higher.", "Direct absorption that is under 1 per μm, but can still matter in a thick piece, begins at the least direct gap of 4.43 eV.", "Some polarisation reaches 1 per μm at 5.16 eV, and each has done so by 5.33 eV. But they don't all reach it at once until 5.50 eV.", "Up to 11 eV, the mean ε₂, smoothed, has peaks of 3.4 at 6.9 eV, 3.7 at 8.1 eV and 2.7 at 9.8 eV.", "The remaining notes are on the crystal's structure and ground state.", "The magnetic order is undecided, since the lowest states are too close to rank with confidence.", "The gap depends on the order: in r²SCAN+U+rVV10 and on the same k-points, another state, with opposed spins and no net moment, has a gap that is 0.17 eV wider."]}, "run_times": {"this_property": ["HSE06 single point with band energies (34 atoms, 20 k-points, bands at 6 k-points, spin-polarised): 1.7 min on 16 vCPUs (AMD EPYC).", "r²SCAN+U+rVV10 single point with independent-particle optics, 2 runs (34 atoms, 120 k-points, spin-polarised): 2.1 min (1 k-point for the optics, 59 empty bands) and 20 min (94 empty bands) on 16 vCPUs (AMD EPYC).", "Together these used 6.2 vCPU-hours."]}}